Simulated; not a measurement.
{"formula": "Zr3GeO", "space_group": "Cmcm", "property": "Bader charges", "method": {"name": "r²SCAN, with Bader's analysis of the density", "program": "our DFT code", "known_error": "In our tests on over 100 crystals, our DFT code's and VASP's mean charges of an element differed by 0.01 e in the median, and by about 0.3 e at most, in perchlorates, where our DFT code's match a calculation with all the electrons."}, "notes": ["Sites are numbered by element in the order of the structure's list, and are given only where an element's atoms differ by 0.05 e or more.", "A Bader charge is not an oxidation state: in a salt it's usually smaller, and in an alloy it also counts how the atoms share the space.", "Our own script averages the atoms' charges, and gives any maximum of the density on a bond between two like atoms of a non-metal or metalloid to those atoms.", "Electrons between the atoms, as in an electride, count as an atom's unless the density has a maximum there."], "values": {"mean_charges_e": {"Zr": 1.15, "Ge": -1.95, "O": -1.49}, "charges_of_unlike_sites_e": {"Zr1": 1.21, "Zr2": 1.11}, "mean_basin_volumes_Å3": {"Zr": 16.3, "Ge": 23.9, "O": 11.1}}, "structure": {"cell": {"a": 3.544, "b": 11.077, "c": 8.553}, "sites": [["Zr", "4c", 0, 0.0577, 0.25], ["Zr", "8f", 0, 0.3637, 0.0536], ["Ge", "4c", 0, 0.7462, 0.25], ["O", "4a", 0, 0, 0]], "relaxed_in": "r²SCAN", "starting_structure": "a calculated one from the Open Quantum Materials Database"}, "ground_state": {"method": "r²SCAN", "program": "our DFT code", "energy_above_hull_meV_per_atom": 27, "magnetic_order": "none"}, "run_times": {"this_property": ["Our DFT code, r²SCAN single point with Bader charges (10 atoms, 576 k-points): 39 s on 4 vCPUs (AMD EPYC)."]}}